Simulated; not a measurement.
{"formula": "MgVP2O7", "space_group": "C2", "property": "magnetic ordering temperature, exchange couplings and magnons", "method": {"name": "r²SCAN+U (U = 1 eV on V) fit to collinear orders' energies, with a classical Monte Carlo", "program": "The DFT code and UppASD 6.0.2", "known_error": "On oxides and fluorides with a U it was mostly too low, and came within a quarter of the measured ordering temperature for 7 of 9 in our first test but only 1 of 11 in a second, where it gave 0.1 to 2 times the measured one, and it was far too high for a ferromagnetic iodide."}, "notes": ["The couplings are from the energies of collinear orders, with the relaxed crystal held. 10 runs were made, in cells of up to 22 atoms. The k-meshes have 36 to 48 points.", "They are fitted to E = −Σ J e·e over pairs of unit vectors, so a positive J favours parallel spins. There are 5 couplings, out to 7.1 Å, which take in those of longer bonds. They have as many terms as there are energies, so nothing tests the fit.", "The magnons are from linear spin-wave theory without anisotropy.", "The Curie–Weiss temperature is much rougher than an ordering temperature, and can have the wrong sign where couplings compete.", "A coupling's neighbours are the number of such pairs that an atom of its first site has, on average.", "With the same couplings, quantum spins S would have mean-field and Curie–Weiss temperatures (S + 1)/S times as large as these classical ones.", "With a U the couplings and magnons may still be too strong. Classical spins order too low, which can hide that in the temperature.", "The remaining notes are on the crystal's structure and ground state.", "In our tests on oxides, the gap in r²SCAN with a U missed measured ones by 0.5 eV on average, and was about as often too wide as too narrow.", "r²SCAN+U can choose the wrong magnetic order, or give one to a crystal that really has none."], "caution": "The crystal's structure or ground state is in some doubt; see the notes after the results.", "structure": {"cell": {"a": 6.501, "b": 8.413, "c": 4.5, "beta": 102.06}, "sites": [["Mg", "2a", 0, 0, 0], ["V", "2a", 0, 0.3747, 0], ["P", "4c", 0.2202, 0.6866, 0.4085], ["O", "2b", 0, 0.6782, 0.5], ["O", "4c", 0.1249, 0.1854, 0.2869], ["O", "4c", 0.223, 0.8391, 0.2255], ["O", "4c", 0.2371, 0.5378, 0.2231]], "relaxed_in": "r²SCAN+U (U = 1 eV on V)", "starting_structure": "a calculated one from the Open Quantum Materials Database"}, "values": {"neel_temperature_K": 5.6, "mean_field_temperature_K": 8.2, "curie_weiss_temperature_K": -2.5, "model_keeps_the_order": true, "magnon_bandwidth_meV": 1.9, "fastest_magnon_speed_km_per_s": 0.73, "slowest_magnon_speed_km_per_s": 0.32, "mean_spins_with_what_they_induce_μB": {"V": 3.0}, "chief_couplings": [{"pair": "V–V", "distance_Å": 4.5, "neighbours": 2, "spins": "opposed", "J_meV": -0.59}, {"pair": "V–V", "distance_Å": 5.32, "neighbours": 4, "spins": "opposed", "J_meV": -0.04}, {"pair": "V–V", "distance_Å": 6.51, "neighbours": 4, "spins": "parallel", "J_meV": 0.18}, {"pair": "V–V", "distance_Å": 6.51, "neighbours": 2, "spins": "parallel", "J_meV": 0.0}, {"pair": "V–V", "distance_Å": 7.09, "neighbours": 2, "spins": "opposed", "J_meV": -0.02}]}, "ground_state": {"method": "r²SCAN+U", "program": "dft", "energy_above_hull_meV_per_atom": 19, "magnetic_order": "antiferromagnetic"}, "notes_on_the_results": {"notes": ["All of one atom's couplings add up to: V +2.11 meV. In such a sum each counts as positive where it favours this order. In the model, parallel spins lie 1.4 meV per spin above this order, with the structure held.", "In the model this order is stable against every small turn, so no spiral, canting or other order lies lower.", "The remaining notes are on the crystal's structure and ground state.", "Another structure of this formula, one from the Materials Project in space group P2_1/c, lies 10 meV per atom below the crystal."]}, "run_times": {"this_property": ["r²SCAN+U single point, 6 runs (22 atoms, spin-polarised): from 25 s (36 k-points) to 33 s (40 k-points) on 4 vCPUs (AMD EPYC), summing to 2.9 min.", "r²SCAN+U single point, 4 runs (22 atoms, spin-polarised): from 10 s (48 k-points) to 14 s (40 k-points) on 16 vCPUs (AMD EPYC), summing to 50 s.", "UppASD, classical Heisenberg Monte Carlo temperature scan with the model's ground state and spin waves (2 spins and 14 couplings per cell, supercells of some thousands of spins): 17 s on 16 vCPUs (AMD EPYC).", "Together these used 29 vCPU-minutes."]}}